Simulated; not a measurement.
{"formula": "Sc4GaBiO", "space_group": "Cmcm", "property": "plasma frequency and Fermi velocity", "method": {"name": "r²SCAN", "program": "The DFT code and BoltzTraP2 26.3.1", "known_error": "In our tests on 28 metals, its plasma frequencies missed the measured ones by 13% in the median and were mostly too high, most of all in the magnets Fe and FeSn, at 1.7 and 2.6 times the measured."}, "notes": ["BoltzTraP2 interpolated the bands from 864 irreducible k-points. The sums over the Fermi surface are at 300 K, without spin–orbit coupling. The plasma frequency is Drude's, unscreened. All electrons are taken to have one mean free path λ, which isn't calculated. Correlations that make electrons heavier are left out.", "These are the figures of the magnetic order that is given, and can change much with that order.", "The remaining notes are on the crystal's structure and ground state.", "r²SCAN can give a metal moments that are too large, or that the real one lacks, and can choose the wrong order."], "structure": {"cell": {"a": 5.987, "b": 15.454, "c": 6.001}, "sites": [["Sc", "4c", 0, 0.0679, 0.25], ["Sc", "4c", 0, 0.4108, 0.25], ["Sc", "8d", 0.25, 0.25, 0], ["Ga", "4c", 0, 0.8839, 0.25], ["Bi", "4c", 0, 0.6046, 0.25], ["O", "4c", 0, 0.259, 0.25]], "relaxed_in": "r²SCAN", "starting_structure": "a calculated one from the Alexandria database"}, "values": {"plasma_frequency_eV": 2.14, "rms_fermi_velocity_1e5_m_per_s": 2.45, "resistivity_times_mean_free_path_1e-16_ohm_m2": 27.9, "lowest_plasma_frequency_eV": 1.97, "highest_plasma_frequency_eV": 2.32, "resistivity_times_mean_free_path_along_best_axis_1e-16_ohm_m2": 23.9, "resistivity_times_mean_free_path_along_worst_axis_1e-16_ohm_m2": 33.6, "spin_polarisation_of_current_percent": 26}, "ground_state": {"method": "r²SCAN", "program": "dft", "energy_above_hull_meV_per_atom": 88, "magnetic_order": "ferromagnetic"}, "notes_on_the_results": {"notes": ["The plasma frequency is 2.32 eV along c, 2.11 along a and 1.97 along b, with a root mean square of 2.14.", "The resistivity times λ is 23.9 × 10⁻¹⁶ Ω m² along c, 27.8 along a and 33.6 along b, with a harmonic mean of 27.9.", "The mean plasma frequency is 1.70 eV for the majority spin and 1.29 eV for the minority spin, which add in squares. In these sums the two spins have 0.35 and 0.22 states per eV and atom, with root-mean-square velocities of 2.49 and 2.38 × 10⁵ m/s. With one relaxation time, the current's spin polarisation is 26%, in favour of the majority spin."]}, "run_times": {"this_property": ["r²SCAN single point with band energies, 7 runs (14 atoms, 320 k-points, spin-polarised): from 44 s (bands at 60 k-points) to 2.4 min (bands at 320 k-points) on 16 vCPUs (Intel Xeon), summing to 12 min.", "BoltzTraP2, band interpolation and Boltzmann transport, 4 runs (14 atoms, 18 bands): from 5 s (60 irreducible k-points) to 10 s (864 irreducible k-points) on 4 vCPUs (AMD EPYC), summing to 26 s.", "Together these used 3.2 vCPU-hours."]}}